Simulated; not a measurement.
{"formula": "La6As5S", "space_group": "C2/m", "property": "optical response and colour of a metal", "method": {"name": "r²SCAN+rVV10", "program": "dft", "known_error": "In our tests on 21 metals, its reflectance near 633 nm missed the measured one by 4 percentage points in the median, but by 19 to 28 in copper, TiN and AuAl₂, and in an earlier test by 38 in VN."}, "notes": ["The spectrum is that of independent particles, without local fields or spin–orbit coupling. The free electrons' damping isn't calculated, but taken as 0.1 eV. The transitions between bands are smeared by 0.1 eV, and their lifetimes, which would smooth peaks and dips, are left out.", "A reflectance is a flat surface's at normal incidence, and the colour is that of its mirror reflection in daylight. They and ε are means over polarisations. The film is free-standing and has that mean ε, and the sunlight is AM1.5G. The sphere is far smaller than the wavelength, and a value for a range is a mean over photon energy.", "r²SCAN+rVV10 misplaces the f levels of La, so the transitions from or to them are unreliable.", "The lowest plasmon is taken as the first energy at which ε₁ rises through zero with an ε₂ under 2, or under 5 if that zero is sharp. The strongest peak of energy loss can lie far higher."], "values": {"unscreened_plasma_energy_of_free_electrons_eV": 2.85, "least_unscreened_plasma_energy_over_polarisations_eV": 2.79, "polarisation_of_plasmon_and_onset": "none, as they are those of the mean ε", "lowest_plasmon_eV": 0.88, "interband_onset_eV": null, "width_of_clear_window_above_plasmon_eV": 0.42, "reflectance_percent": {"450 nm": 30, "550 nm": 31, "633 nm": 33, "650 nm": 33}, "permittivity_at_633_nm": {"ε1": 9.2, "ε2": 7.6}, "interband_ε2": {"0.5 eV": 0.53, "0.75 eV": 0.16, "1 eV": 0.07, "1.25 eV": 0.61, "1.5 eV": 3.6, "2 eV": 7.6, "3 eV": 7.5, "5 eV": 7.7}, "colour_CIELAB": {"L*": 63, "a*": 2, "b*": 2, "C*": 3}, "sunlight_absorbed_by_an_opaque_piece_percent": 67, "daylight_through_a_10_nm_film_percent": 48, "width_of_hyperbolic_range_eV": 0.0, "absorption_of_a_small_sphere_in_water_um2_per_um3": {"400 to 700 nm": 9.9, "700 to 1350 nm": 2.5}, "mean_interband_ε2_from_800_to_2500_nm": 0.81}, "structure": {"cell": {"a": 7.501, "b": 12.998, "c": 7.501, "beta": 109.46}, "sites": [["La", "4i", 0.2504, 0, 0.7504], ["La", "8j", 0.2499, 0.3335, 0.7501], ["As", "2a", 0, 0, 0], ["As", "4g", 0, 0.3332, 0], ["As", "4h", 0, 0.1668, 0.5], ["S", "2d", 0, 0.5, 0.5]], "relaxed_in": "r²SCAN+rVV10", "starting_structure": "a calculated one from the Alexandria database"}, "ground_state": {"method": "r²SCAN+rVV10", "program": "dft", "energy_above_hull_meV_per_atom": 0, "magnetic_order": "none"}, "notes_on_the_results": {"notes": ["The free electrons' plasma energy is 2.85 eV (2.9 at 39° from a, 2.8 at 20° from c and 2.8 along b). With the transitions between bands, the lowest plasmon lies at 0.88 eV, where the mean ε₁ rises through zero and ε₂, with the free electrons' part, is 1.3.", "Up to 8 eV, the mean ε₂ of the transitions between bands has local peaks of 7.6 at 2.0 eV, 10 at 4.3 eV and 10 at 6.4 eV. It is already over 1 at 0.3 eV, the lowest energy that is looked at, so no onset is given. But it falls under 1 higher up. Counting only energies below 5 eV, it stays there longest from 0.42 eV, and that stretch ends at 1.29 eV. It stays under 1 from the plasmon up to 1.29 eV, which is a clear window of 0.42 eV.", "Between 0.5 and 5 eV, a small sphere of it in water absorbs with its most prominent peak at 0.78 eV, where its cross-section for each volume is 44 μm² per μm³ and ε is −3.2 + 1.8i. The sphere's plasmon needs ε₁ near −3.5 and a small ε₂."]}, "run_times": {"this_property": ["r²SCAN+rVV10 single point with independent-particle optics (12 atoms, 192 k-points, 48-point k-mesh for the optics, 242 bands, k·p interpolation between the k-points): 97 s on 16 vCPUs (AMD EPYC)."]}}